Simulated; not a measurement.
{"formula": "In2Rh2O7", "space_group": "Fd-3m", "property": "Bader charges", "method": {"name": "r²SCAN, with Bader's analysis of the density", "program": "our DFT code", "known_error": "In our tests on over 100 crystals, our DFT code's and VASP's mean charges of an element differed by 0.01 e in the median, and by about 0.3 e at most, in perchlorates, where our DFT code's match a calculation with all the electrons."}, "notes": ["Sites are numbered by element in the order of the structure's list, and are given only where an element's atoms differ by 0.05 e or more.", "A Bader charge is not an oxidation state: in a salt it's usually smaller, and in an alloy it also counts how the atoms share the space.", "Our own script averages the atoms' charges, and gives any maximum of the density on a bond between two like atoms of a non-metal or metalloid to those atoms.", "Electrons between the atoms, as in an electride, count as an atom's unless the density has a maximum there.", "The remaining notes are on the crystal's structure and ground state.", "Without a U, r²SCAN can turn an insulating oxide or halide with moments into a metal.", "r²SCAN can give a metal moments that are too large, or that the real one lacks, and can choose the wrong order."], "caution": "The crystal's structure or ground state is in some doubt; see the notes after the results.", "structure": {"origin_choice": 2, "cell": {"a": 9.948}, "sites": [["In", "16c", 0, 0, 0], ["Rh", "16d", 0.5, 0.5, 0.5], ["O", "8a", 0.125, 0.125, 0.125], ["O", "48f", 0.4125, 0.125, 0.125]], "relaxed_in": "r²SCAN", "starting_structure": "a calculated one from the Alexandria database"}, "values": {"mean_charges_e": {"In": 1.97, "Rh": 1.69, "O": -1.05}, "charges_of_unlike_sites_e": {"O1": -1.25, "O2": -1.01}, "mean_basin_volumes_Å3": {"In": 11.9, "Rh": 10.9, "O": 11.1}}, "ground_state": {"method": "r²SCAN", "program": "our DFT code", "energy_above_hull_meV_per_atom": 41, "magnetic_order": "ferromagnetic"}, "notes_on_the_results": {"notes": ["The remaining notes are on the crystal's structure and ground state.", "The Rh ions lie on a symmetry axis and, by a rough count from the net moment, may have their d level partly filled. Uniform strains that split it led to no clearly lower state, but no run started from a Jahn–Teller distortion that alternates from ion to ion. So r²SCAN could have missed a gap that needs such a distortion, or an order of the orbitals or charges.", "The ground state leaves out spin–orbit coupling, which is strong on Rh, and can change or remove the moments, and with them the order and any gap."]}, "run_times": {"this_property": ["Our DFT code, r²SCAN single point with Bader charges (22 atoms, 8×8×8 k-mesh, spin-polarised): 29 s on 16 vCPUs (Intel Xeon)."]}}